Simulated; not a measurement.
{"formula": "Rb3La3PuO8", "space_group": "R-3m", "property": "electric field gradients and quadrupole couplings", "method": {"name": "r²SCAN+U (U = 1 eV on Pu)", "program": "dft", "known_error": "In our tests on 74 crystals, none a known magnet or with a U, 83 quadrupole couplings lay typically 10% from the measured ones, but small ones can be far off, and in four salts with nearly degenerate d orbitals Fe's Mössbauer splittings were mostly 1.6 to 3 times too large."}, "notes": ["The gradients are for atoms at rest. Vzz is the tensor's principal value of largest size. A coupling is the size of eQVzz/h, for the isotope's tabulated quadrupole moment Q (Stone, IAEA, INDC(NDS)-0833, 2021). A site's number counts its element's sites in the structure's order.", "Spin–orbit coupling is left out, which can move the gradients at and beside Pu. In our tests it moved some heavy elements' by next to nothing, and Bi's in Bi₂Se₃ by over half.", "The gradients are those of the magnetic state, whose order, uneven filling of the orbitals or slight distortion can give a site a gradient or an asymmetry that the structure's symmetry forbids. Where it makes a site's atoms differ, the largest is given. An NQR line leaves out the hyperfine field of that order, which would split it.", "The remaining notes are on the crystal's structure and ground state.", "r²SCAN+U can choose the wrong magnetic order, or give one to a crystal that really has none."], "caution": "The crystal's structure or ground state is in some doubt; see the notes after the results.", "structure": {"cell": {"a": 7.377, "c": 19.714}, "sites": [["Rb", "9d", 0.5, 0, 0.5], ["La", "9e", 0.5, 0, 0], ["Pu", "3a", 0, 0, 0], ["O", "6c", 0, 0, 0.2735], ["O", "18h", 0.1551, 0.8449, 0.0556]], "relaxed_in": "r²SCAN+U (U = 1 eV on Pu)", "starting_structure": "a calculated one from the Alexandria database"}, "values": {"sites": {"Rb": {"Vzz_1e21_V_per_m2": -8.25, "asymmetry": 0.16, "isotope": "87Rb", "quadrupole_coupling_size_MHz": 26.6, "highest_NQR_line_MHz": 13.4}, "La": {"Vzz_1e21_V_per_m2": 23.7, "asymmetry": 0.26, "Vzz_axis": "at 71° to its shortest bond (to O)", "isotope": "139La", "quadrupole_coupling_size_MHz": 118, "highest_NQR_line_MHz": 25.2}, "Pu": {"Vzz_1e21_V_per_m2": null}, "O1": {"Vzz_1e21_V_per_m2": 1.55, "asymmetry": 0.0, "isotope": "17O", "quadrupole_coupling_size_MHz": 0.962, "highest_NQR_line_MHz": 0.289}, "O2": {"Vzz_1e21_V_per_m2": 1.67, "asymmetry": 0.3, "isotope": "17O", "quadrupole_coupling_size_MHz": 1.03, "highest_NQR_line_MHz": 0.304}}}, "ground_state": {"method": "r²SCAN+U", "program": "dft", "energy_above_hull_meV_per_atom": 28, "magnetic_order": "ferromagnetic", "kind_of_order_is_decided_in_this_method": false}, "notes_on_the_results": {"notes": ["In 10²¹ V/m², Vzz comes out as +64.5 (asymmetry 0.00) at Pu. That isn't given as a value, since the f shell may be partly filled, and this calculation can't be relied on for which of its orbitals are filled.", "The remaining notes are on the crystal's structure and ground state.", "The ground state's moments on plutonium are the spins alone, without the orbital moments that spin–orbit coupling brings. The real moments on plutonium, and their order, may be quite different, or they may vanish.", "The magnetic order is undecided, since the lowest states are too close to rank with confidence. The spins lie 7.4 Å or more apart and hardly couple, so they would be paramagnetic at all but the lowest temperatures.", "The electrons with a U may settle in several states, and this is the lowest that a search found in this cell."]}, "run_times": {"this_property": ["r²SCAN+U single point with electric field gradients (15 atoms, 128 k-points, spin-polarised): 75 s on 4 vCPUs (Intel Xeon)."]}}